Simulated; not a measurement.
{"formula": "Ce3Ni2Sn7", "space_group": "Cmmm", "property": "relaxed structure and formation energy", "method": {"name": "r²SCAN", "program": "dft", "known_error": "On alloys and other crystals with few anions or none in our tests, it missed measured formation enthalpies by 0.05 eV per atom and volumes by 1.5% on average."}, "notes": ["A learned potential took the relaxation's first steps, and DFT finished it. No distortion of lower symmetry was looked for, except any that an order of spins or orbitals brings, so the crystal may be unstable against one.", "The hull is built from a list of measured and predicted phases of these elements, in the same method. Most of those were relaxed by a learned potential and then loosely by DFT, which in a few left the potential's cell as it was.", "In our tests the cohesive energies of 22 transition metals missed by 0.4 eV per atom on average, and a compound carries its elements' errors in proportion.", "The states at the Fermi level are averaged over about 0.1 eV.", "A label such as Ce1 counts that element's sites, in the structure's order.", "The formation energy is relative to fcc Ce, ferromagnetic fcc Ni and grey Sn.", "Our list of phases has no other structure of this formula, so none was compared.", "r²SCAN leaves the 4f electron of trivalent Ce at the Fermi level, which can make an insulator a metal. A partly filled 4f shell has several states in r²SCAN, and a calculation can end in one that is up to 0.1 eV per atom above the lowest. r²SCAN puts grey tin, the reference for Sn, about 0.1 eV per atom too far below white tin, the metal (against the real difference in Mehl et al., arXiv:2010.07168). So a metal's formation energy can be about 0.1 eV too high for each Sn atom, as our fit to measured intermetallics also finds, with a wide scatter. That changes its energy above the hull only where elemental Sn is a competing phase.", "r²SCAN can give a metal moments that are too large, or that the real one lacks, and can choose the wrong order.", "The moment on Ce is the spin alone, without the orbital moment, which opposes the spin and is usually larger."], "caution": "Some of these results are doubtful; see the notes after them.", "values": {"formation_energy_eV_per_atom": -0.612, "energy_above_hull_meV_per_atom": 0, "cohesive_energy_eV_per_atom": 4.28, "band_gap_eV": 0.0, "states_at_fermi_level_per_eV_per_atom": 0.42, "unenhanced_sommerfeld_coefficient_mJ_per_K2_per_mol_of_atoms": 1.0, "density_g_per_cm3": 7.84, "volume_Å3_per_atom": 24.15, "magnetic_order": "ferrimagnetic", "kind_of_order_is_decided_in_this_method": false, "net_moment_μB_per_formula_unit": 0.79, "dimensions_of_bonding": 3, "is_polar": false, "nearest_neighbours_Å": {"Ni–Sn": 2.49, "Ce–Sn": 3.25}, "neighbours": {"Ce1": "12 Sn (4 at 3.25, 4 at 3.35 and 4 at 3.37 Å) and 2 Ni at 3.52 Å", "Ce2": "10 Sn at 3.38 to 3.51 Å and 4 Ni at 3.60 Å", "Ni": "5 Sn (1 at 2.49 and 4 at 2.53 Å) and 5 Ce (1 at 3.52 and 4 at 3.60 Å)", "Sn1": "4 Ce at 3.25 Å and 8 Sn at 3.36 Å [cuboctahedron]", "Sn2": "1 Ni at 2.49 Å, 2 Sn at 2.88 Å and 6 Ce (4 at 3.38 and 2 at 3.51 Å)", "Sn3 and Sn4": "2 Ni at 2.53 Å (130 to 131° apart), 6 Sn at 3.25 to 3.36 Å and 4 Ce at 3.35 to 3.49 Å"}, "lowest_mixture_of_other_formulas": [{"formula": "Ce2NiSn4", "space_group": "Pnma", "share_of_atoms": 0.583, "formation_energy_eV_per_atom": -0.655, "structure_is_by_analogy": true}, {"formula": "CeNiSn3", "space_group": "Cmmm", "share_of_atoms": 0.417, "formation_energy_eV_per_atom": -0.533, "structure_is_from": "OQMD"}], "energy_above_that_mixture_meV_per_atom": -8}, "measured": ["Measured at an unlisted temperature: a = 4.565 Å, b = 27.310 Å and c = 4.565 Å (Ukrains'kii Fizichnii Zhurnal (Ukrainian Edition) 32, 729, 1987; COD 1525310). The relaxed volume is 1.8% larger. In the measured cell, the relaxed fractional coordinates put every atom within 0.10 Å of its measured place. One Sn atom's nearest Ni in the measured crystal lies at 2.56 Å, and in the relaxed one those two lie 2.49 Å apart. Either the calculation or the measurement may be at fault, since published coordinates are often much less sure than the cell.", "The measured magnetic order of its Ce atoms is antiferromagnetic, by resistivity and magnetisation (Chevalier and Etourneau, Journal of Materials Chemistry, 1999).", "A real order can be non-collinear, or repeat over a longer distance than any of the few arrangements that are calculated.", "Measured: volume 23.71 Å³/atom (diffraction)."], "structure": {"cell": {"a": 4.601, "b": 27.496, "c": 4.581}, "sites": [["Ce", "2a", 0, 0, 0], ["Ce", "4j", 0, 0.3153, 0.5], ["Ni", "4i", 0, 0.1279, 0], ["Sn", "2c", 0.5, 0, 0.5], ["Sn", "4i", 0, 0.2184, 0], ["Sn", "4i", 0, 0.4105, 0], ["Sn", "4j", 0, 0.089, 0.5]], "relaxed_in": "r²SCAN", "before_relaxation": {"source": "a measured one from the Crystallography Open Database", "space_group": "Cmmm", "cell": {"a": 4.565, "b": 27.31, "c": 4.565}, "sites": [["Ce", "2a", 0, 0, 0], ["Ce", "4j", 0, 0.3153, 0.5], ["Ni", "4i", 0, 0.125, 0], ["Sn", "2c", 0.5, 0, 0.5], ["Sn", "4i", 0, 0.2187, 0], ["Sn", "4i", 0, 0.407, 0], ["Sn", "4j", 0, 0.0893, 0.5]]}}, "notes_on_the_results": {"notes": ["The relaxed crystal is itself among the listed phases, one from the Materials Project, and the Materials Project or the COD lists a sample in its space group.", "The magnetic order is undecided, since the lowest states are too close to rank with confidence.", "Its bands and formation energy have no values with spin–orbit coupling, since the run with it ended with other moments than the run without, which may or may not be the coupling's doing. Those runs have no gap, with the coupling or without it."]}, "run_times": {"relaxation_and_ground_state": ["r²SCAN single point, 2 runs (12 atoms): 1.9 min (144 k-points, light settings) and 8.5 min (30 k-points, spin-polarised) on 4 vCPUs (AMD EPYC).", "r²SCAN single point, 14 runs (spin-polarised): from 45 s (12 atoms, 144 k-points, light settings) to 4.9 min (24 atoms, 98 k-points, light settings) on 16 vCPUs (AMD EPYC), summing to 30 min.", "r²SCAN single point (24 atoms, 162 k-points, spin-polarised): 52 min on 32 vCPUs (AMD EPYC).", "r²SCAN relaxation, 2 runs (12 atoms, spin-polarised, 5 steps): 2.9 min (128 k-points) and 8.4 min (324 k-points) on 16 vCPUs (AMD EPYC).", "r²SCAN single point with band energies (12 atoms, 324 k-points, bands at 166 k-points, spin-polarised): 6.1 min on 16 vCPUs (AMD EPYC).", "r²SCAN single point with density of states (12 atoms, 100 k-points, 800-point k-mesh for the density of states, spin-polarised): 2.2 min on 16 vCPUs (AMD EPYC).", "r²SCAN+SOC single point with density of states (12 atoms, 100 k-points, 800-point k-mesh for the density of states): 84 min on 16 vCPUs (AMD EPYC).", "Together these used 64 vCPU-hours."]}}